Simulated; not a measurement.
{"formula": "La3Rh2Ag2Si4", "space_group": "Immm", "property": "plasma frequency and Fermi velocity", "method": {"name": "r²SCAN", "program": "The DFT code and BoltzTraP2 26.3.1", "known_error": "In our tests on 28 metals, its plasma frequencies missed the measured ones by 13% in the median and were mostly too high, most of all in the magnets Fe and FeSn, at 1.7 and 2.6 times the measured."}, "notes": ["BoltzTraP2 interpolated the bands from 410 irreducible k-points. The sums over the Fermi surface are at 300 K, without spin–orbit coupling. The plasma frequency is Drude's, unscreened. All electrons are taken to have one mean free path λ, which isn't calculated. Correlations that make electrons heavier are left out."], "structure": {"cell": {"a": 4.192, "b": 4.277, "c": 25.303}, "sites": [["La", "2a", 0, 0, 0], ["La", "4j", 0.5, 0, 0.3492], ["Rh", "4i", 0, 0, 0.2496], ["Ag", "4j", 0.5, 0, 0.0994], ["Si", "4i", 0, 0, 0.4528], ["Si", "4j", 0.5, 0, 0.2021]], "relaxed_in": "r²SCAN", "starting_structure": "a calculated one from the Open Quantum Materials Database"}, "values": {"plasma_frequency_eV": 3.1, "rms_fermi_velocity_1e5_m_per_s": 3.61, "resistivity_times_mean_free_path_1e-16_ohm_m2": 20.0, "lowest_plasma_frequency_eV": 2.94, "highest_plasma_frequency_eV": 3.35, "resistivity_times_mean_free_path_along_best_axis_1e-16_ohm_m2": 16.3, "resistivity_times_mean_free_path_along_worst_axis_1e-16_ohm_m2": 27.0}, "ground_state": {"method": "r²SCAN", "program": "dft", "energy_above_hull_meV_per_atom": 22, "magnetic_order": "none"}, "notes_on_the_results": {"notes": ["The plasma frequency is 3.35 eV along a, 2.99 along b and 2.94 along c, with a root mean square of 3.10. On their own k-mesh, these sums have 0.58 states per eV and atom at the Fermi level.", "The resistivity times λ is 16.3 × 10⁻¹⁶ Ω m² along a, 19.3 along b and 27.0 along c, with a harmonic mean of 20.0."]}, "run_times": {"this_property": ["r²SCAN single point with band energies, 5 runs (11 atoms, 200 k-points): from 12 s (bands at 75 k-points) to 21 s (bands at 320 k-points) on 16 vCPUs (AMD EPYC), summing to 77 s.", "BoltzTraP2, band interpolation and Boltzmann transport, 3 runs (11 atoms, 9 bands): from 4 s (75 irreducible k-points) to 5 s (410 irreducible k-points) on 4 vCPUs (AMD EPYC), summing to 14 s.", "Together these used 21 vCPU-minutes."]}}